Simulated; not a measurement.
{"formula": "Co2Ti3W(PO4)6", "space_group": "R3", "property": "band gap", "method": {"name": "HSE06, without phonons or spin–orbit coupling", "program": "dft", "known_error": "In our tests on 44 magnetic insulators of 3d metals, HSE06 missed the measured gap, mostly an edge of absorption, by 0.7 eV on average, and was usually too wide."}, "notes": ["Spin–orbit coupling, which is left out, may change this gap.", "An atomic sphere holds only a third to three quarters of a 4d or 5d ion's spin.", "Coordinates of k are in the reciprocal axes of the conventional cell.", "The remaining notes are on the crystal's structure and ground state.", "The gap in r²SCAN+U may be too narrow, but a U on Mo or W can also open a gap in a crystal that is really a metal.", "The magnetic orders were compared without spin–orbit coupling, which is strong on W, and can change which is lowest.", "r²SCAN+U can choose the wrong magnetic order, or give one to a crystal that really has none."], "caution": "Some of these results are doubtful; see the notes after them.", "structure": {"cell": {"a": 8.657, "c": 20.544}, "sites": [["Co", "3a", 0, 0, -0.0015], ["Co", "3a", 0, 0, 0.4948], ["Ti", "3a", 0, 0, 0.1358], ["Ti", "3a", 0, 0, 0.3493], ["Ti", "3a", 0, 0, 0.6419], ["W", "3a", 0, 0, 0.8594], ["P", "9b", 0.0086, 0.2973, 0.2446], ["P", "9b", 0.0391, 0.6711, 0.4135], ["O", "9b", 0.0275, 0.198, 0.3033], ["O", "9b", 0.0094, 0.8338, 0.4164], ["O", "9b", 0.021, 0.1964, 0.9257], ["O", "9b", 0.1308, 0.6752, 0.476], ["O", "9b", 0.1329, 0.4652, 0.849], ["O", "9b", 0.1541, 0.6803, 0.3545], ["O", "9b", 0.1641, 0.6875, 0.7365], ["O", "9b", 0.173, 0.4877, 0.2393]], "relaxed_in": "r²SCAN+U (U = 2.3 eV on Co, 1.4 eV on Ti and 3 eV on W)", "starting_structure": "a calculated one from the Materials Project"}, "values": {"band_gap_eV": 1.19, "gap_type": "direct", "valence_top_at": "zone-boundary point k = (0, 0, 1.5)", "conduction_bottom_at": "zone-boundary point k = (0, 0, 1.5)", "least_direct_gap_eV": 1.19, "band_gap_with_spin_orbit_eV": null, "sizes_of_the_largest_moments_within_atomic_spheres_μB": {"Co": 2.7, "W": 1.35, "Ti": 0.67}}, "ground_state": {"method": "r²SCAN+U", "program": "dft", "energy_above_hull_meV_per_atom": 25, "band_gap_eV": 0.97, "band_gap_with_spin_orbit_eV": 0.97, "magnetic_order": "ferrimagnetic", "kind_of_order_is_decided_in_this_method": false}, "notes_on_the_results": {"notes": ["Both edges belong to the minority spin.", "The valence bands are as high at the zone-boundary point k = (0, 0.5, 1), to within 0.01 eV.", "HSE06 can hold up moments and open a false gap in a compound of a 4d or 5d metal that is really a metal, as many ruthenates and molybdates are.", "HSE06 with spin–orbit coupling isn't set up here for magnets. The change that the coupling makes in r²SCAN+U would leave a gap of 1.19 eV, but what it does to this partly filled shell there needn't hold in HSE06.", "The remaining notes are on the crystal's structure and ground state.", "The lowest calculated mixture of competing phases rests on the fitted energy of Co, with which that metal's compounds are usually off by 0.1 eV for each of its atoms, and seldom by over 0.3. Alloys and other metal-rich compounds of Co are left out in r²SCAN+U, and one of them might lower the mixture.", "The magnetic order is undecided, since the lowest states are too close to rank with confidence."]}, "run_times": {"this_property": ["HSE06 single point with band energies, 2 runs (36 atoms, 3×3×3 k-mesh, bands at 7 k-points, spin-polarised): 2.3 to 4.0 min each on 32 vCPUs (AMD EPYC).", "PBEsol+U single point, 2 runs (36 atoms, 8 k-points, spin-polarised): 27 to 43 s each on 4 vCPUs (AMD EPYC).", "PBEsol+U search for the lowest filling of the orbitals (36 atoms, 8 k-points, spin-polarised, light settings): 4.8 min on 4 vCPUs (AMD EPYC).", "Together these used 3.8 vCPU-hours."]}}